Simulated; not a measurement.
{"formula": "PbPa2NpO8", "space_group": "I-4m2", "property": "effective masses", "method": {"name": "r²SCAN without spin–orbit coupling or phonons, as the bare bands' conductivity masses, averaged over each edge's carriers at 300 K", "program": "The DFT code and BoltzTraP2 26.3.1", "known_error": "We have no test on magnets or on bands as narrow as its electrons', whose masses depend strongly on the functional, and whose real carriers often hop as small polarons."}, "notes": ["A carrier's mass is the harmonic mean over directions.", "The distance to the next band is the least at one k-point, among the states within 0.1 eV of the edge.", "A density-of-states mass is that of one band with both spins which would hold as many carriers.", "The moments are held in their order, which a real crystal may have lost at 300 K. Another order, even of nearly the same energy, can halve or double a heavy mass.", "Values are capped at 50 mₑ. A heavier mass is only rough, and the interpolation's noise can make it far too light.", "In reality an actinide's 5f bands are much changed by spin–orbit coupling and by correlation, which are left out, so the figures for any edge that is made of them are only a rough guide.", "Coordinates of k are in the reciprocal axes of the conventional cell.", "The remaining notes are on the crystal's structure and ground state.", "Few compounds of Pa have been made, so a missing competing phase is likelier than usual.", "A partly filled 5f shell has several states in r²SCAN, and a calculation can end in one that is up to 0.1 eV per atom above the lowest, with another gap and another ranking of the magnetic orders.", "The ground state's moments on neptunium are the spins alone, without the orbital moments that spin–orbit coupling brings. The real moments on neptunium, and their order, may be quite different, or they may vanish.", "r²SCAN puts the filled 5f levels of neptunium too high and the empty ones too low, so the real gap may be much wider than r²SCAN's, as it was by 1.5 to 2 eV in our tests of three dioxides.", "r²SCAN can choose the wrong magnetic order, or give one to a crystal that really has none."], "caution": "Some of these results are doubtful; see the notes after them.", "structure": {"cell": {"a": 5.496, "c": 10.858}, "sites": [["Pb", "2a", 0, 0, 0], ["Pa", "2b", 0, 0, 0.5], ["Pa", "2c", 0, 0.5, 0.25], ["Np", "2d", 0, 0.5, 0.75], ["O", "16j", 0.2302, 0.2378, 0.3694]], "relaxed_in": "r²SCAN", "starting_structure": "a calculated one from the Alexandria database"}, "values": {"electron_mass_mₑ": 4.6, "electron_masses_by_direction_mₑ": {"in the ab plane": 6.3, "along c": 3.0}, "electron_density_of_states_mass_mₑ": 2.6, "effective_density_of_conduction_states_at_300_K_per_cm3": 1.1e+20, "conduction_bottom_at": "Γ", "distance_to_the_next_conduction_band_of_its_spin_eV": 0.11, "distance_to_the_conduction_bottom_of_the_other_spin_eV": 0.48, "hole_mass_mₑ": 1.5, "hole_masses_by_direction_mₑ": {"in the ab plane": 0.99, "along c": "over 50"}, "hole_density_of_states_mass_mₑ": 2.3, "effective_density_of_valence_states_at_300_K_per_cm3": 8.8e+19, "valence_top_at": "zone-boundary point k = (0.5, 0.5, 0.5)", "distance_to_the_next_valence_band_of_its_spin_eV": 0.4, "distance_to_the_valence_top_of_the_other_spin_eV": 0.19}, "ground_state": {"method": "r²SCAN", "program": "dft", "energy_above_hull_meV_per_atom": 29, "magnetic_order": "ferromagnetic", "kind_of_order_is_decided_in_this_method": false}, "notes_on_the_results": {"notes": ["Holes, whose edge lies at the zone-boundary point k = (0.5, 0.5, 0.5): 0.99 mₑ in the ab plane and 350 along c, with a harmonic mean of 1.48. Their density-of-states mass, that of one band with both spins which would hold as many carriers as all their valleys do, is 2.30 mₑ. At the edge's own wavevector, the next band of its spin lies 0.50 eV lower. Among the states within 0.1 eV of the edge, that vertical distance falls to about 0.40 eV. The other spin's edge lies about 0.19 eV lower.", "The gap of these bands, 0.80 eV, is well under HSE06's, 1.91, so their edges may be other states than the real ones, or have other shapes.", "The remaining notes are on the crystal's structure and ground state.", "The magnetic order is undecided, since the lowest states are too close to rank with confidence.", "The gap depends on the order: in r²SCAN and on the same k-points, another state, with opposed spins and no net moment, has a gap that is 0.16 eV wider."]}, "run_times": {"this_property": ["r²SCAN single point with band energies, 5 runs (12 atoms, 256 k-points, spin-polarised): from 28 s (bands at 46 k-points) to 1.7 min (bands at 320 k-points) on 16 vCPUs (Intel Xeon), summing to 5.1 min.", "BoltzTraP2, band interpolation and Boltzmann transport (12 atoms, 7 bands, 285 irreducible k-points): 6 s on 4 vCPUs (Intel Xeon).", "Together these used 81 vCPU-minutes."]}}